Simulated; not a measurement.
{"formula": "Sc3Pd12Cu", "space_group": "P4/mmm", "property": "electric field gradients and quadrupole couplings", "method": {"name": "r²SCAN", "program": "our DFT code", "known_error": "In our tests on 74 crystals, 83 quadrupole couplings of various elements lay typically 10% from the measured ones, and within 25% four times in five, though small ones can be far off."}, "notes": ["The gradients are for atoms at rest. Vzz is the tensor's principal value of largest size. A coupling is the size of eQVzz/h, for the isotope's tabulated quadrupole moment Q (Stone, IAEA, INDC(NDS)-0833, 2021). A site's number counts its element's sites in the structure's order."], "caution": "Some of these results are doubtful; see the notes after them.", "values": {"sites": {"Sc1": {"Vzz_1e21_V_per_m2": 0.09, "asymmetry": 0.0, "isotope": "45Sc", "quadrupole_coupling_size_MHz": 0.484, "highest_NQR_line_MHz": 0.104}, "Sc2": {"Vzz_1e21_V_per_m2": -0.19, "asymmetry": 0.0, "isotope": "45Sc", "quadrupole_coupling_size_MHz": 1.02, "highest_NQR_line_MHz": 0.218}, "Pd1": {"Vzz_1e21_V_per_m2": -8.45, "asymmetry": 0.0, "isotope": "105Pd", "quadrupole_coupling_size_MHz": 135, "highest_NQR_line_MHz": 40.5}, "Pd2": {"Vzz_1e21_V_per_m2": null}, "Pd3": {"Vzz_1e21_V_per_m2": -8.82, "asymmetry": 0.0, "isotope": "105Pd", "quadrupole_coupling_size_MHz": 141, "highest_NQR_line_MHz": 42.2}, "Pd4": {"Vzz_1e21_V_per_m2": -8.4, "asymmetry": 0.18, "isotope": "105Pd", "quadrupole_coupling_size_MHz": 134, "highest_NQR_line_MHz": 39.9}, "Pd5": {"Vzz_1e21_V_per_m2": -4.07, "asymmetry": 0.21, "isotope": "105Pd", "quadrupole_coupling_size_MHz": 64.9, "highest_NQR_line_MHz": 19.3}, "Cu": {"Vzz_1e21_V_per_m2": -0.49, "asymmetry": 0.0, "Vzz_axis": "along c", "isotope": "63Cu", "quadrupole_coupling_size_MHz": 2.58, "highest_NQR_line_MHz": 1.29}}}, "structure": {"cell": {"a": 3.949, "c": 15.723}, "sites": [["Sc", "1a", 0, 0, 0], ["Sc", "2g", 0, 0, 0.2546], ["Pd", "1c", 0.5, 0.5, 0], ["Pd", "1d", 0.5, 0.5, 0.5], ["Pd", "2h", 0.5, 0.5, 0.2539], ["Pd", "4i", 0, 0.5, 0.1271], ["Pd", "4i", 0, 0.5, 0.3807], ["Cu", "1b", 0, 0, 0.5]], "relaxed_in": "r²SCAN", "starting_structure": "a calculated one from the Alexandria database"}, "ground_state": {"method": "r²SCAN", "program": "our DFT code", "energy_above_hull_meV_per_atom": 19, "magnetic_order": "none"}, "notes_on_the_results": {"notes": ["In 10²¹ V/m², Vzz comes out as +0.77 (asymmetry 0.00) at Pd2. That isn't given as a value, since it changes much with the k-points.", "At Cu, a coarser mesh of k-points changes the gradient by 12%.", "By Löwdin's projections, Cu's d orbitals hold 9.77 electrons, and dxy + dx²−y² − (dxz + dyz)/2 − dz² is −0.01, with z along the axis of Vzz. These counts move charge from anions to cations, so they compare only between sites with like neighbours, and to about 0.03 electron. A positive imbalance makes Vzz more positive, but uneven p orbitals, which aren't counted, often outweigh it.", "The gradient at Pd1, Pd3, Pd4 and Pd5 is what is left of large parts that cancel. In our repeats of gradients over 0.3 × 10²¹ V/m² that passed our other checks, our DFT code's and VASP's sizes differed by over a quarter at 3 of 36 sites of Pd and 12 of 55 of Pt.", "At Sc1, Sc2, Pd1, Pd3, Pd4 and Pd5, a coarser mesh of k-points may change the gradient by up to a quarter, or by 0.04 × 10²¹ V/m² where it is small."]}, "run_times": {"this_property": ["Our DFT code, r²SCAN single point with electric field gradients (16 atoms, 768 k-points): 11 s on 16 vCPUs (AMD EPYC).", "Our DFT code, r²SCAN single point with electric field gradients (16 atoms, 392 k-points): 34 s on 4 vCPUs (AMD EPYC).", "Our DFT code, r²SCAN single point (16 atoms, 864 k-points): 55 s on 16 vCPUs (Intel Xeon).", "Together these used 20 vCPU-minutes."]}}